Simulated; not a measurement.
{"formula": "Pb2Cd(BO3)2", "space_group": "C2/m", "property": "spin–orbit splittings at the band edges", "method": {"name": "r²SCAN with spin–orbit coupling", "program": "dft", "known_error": "In our tests on 11 semiconductors with no atom heavier than tellurium, r²SCAN's split-off energies were typically 5% under the measured ones (in Carrier and Wei, arXiv:cond-mat/0403409), while its gaps are usually too narrow, and its spin splittings have had only one test against measurement (Sakano et al., arXiv:1205.3005)."}, "notes": ["The bands, and so the gap, were made self-consistent with spin–orbit coupling, with no atom moved.", "The crystal has an inversion, which with time reversal keeps every level twofold, so no band's spins are split.", "Coordinates of k are in the reciprocal axes of the conventional cell.", "The remaining notes are on the crystal's structure and ground state.", "The gap in r²SCAN is typically 20 to 30% too narrow, by our tests.", "With spin–orbit coupling a gap in r²SCAN is usually too narrow, so it needn't be nearer the real one than the gap without."], "structure": {"cell": {"a": 9.339, "b": 5.378, "c": 6.434, "beta": 118.74}, "sites": [["Pb", "4i", 0.2073, 0, 0.6866], ["Cd", "2a", 0, 0, 0], ["B", "4i", 0.458, 0, 0.24], ["O", "4i", 0.2932, 0, 0.1501], ["O", "8j", 0.0483, 0.2812, 0.2841]], "relaxed_in": "r²SCAN", "starting_structure": "a calculated one from the Alexandria database"}, "values": {"r²SCAN_gap_without_the_coupling_eV": 2.99, "r²SCAN_gap_with_the_coupling_eV": 2.69, "valence_top_at": "zone-boundary point k = (1, 0, −0.5)", "conduction_bottom_at": "zone-boundary point k = (1, 0, 0)", "valence_spin_splitting_meV": 0, "valence_spin_splitting_coefficient_α_eV_Å": 0, "conduction_spin_splitting_meV": 0, "conduction_spin_splitting_coefficient_α_eV_Å": 0}, "ground_state": {"method": "r²SCAN", "program": "dft", "energy_above_hull_meV_per_atom": 44, "magnetic_order": "none"}, "notes_on_the_results": {"notes": ["Without the coupling, neither edge is a threefold level that lies clear of the other bands, so no split-off energy is given."]}, "run_times": {"this_property": ["r²SCAN+SOC single point with band energies (11 atoms, 60 k-points, with a search for the band edges over many further k-points): 24 s on 16 vCPUs (Intel Xeon)."]}}